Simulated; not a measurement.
{"formula": "CaTiO3", "space_group": "Pnma", "property": "point defect", "of": {"defect": "F on O's site", "site": ["O", "4c", 0.481, 0.25, 0.5768]}, "method": {"name": "HSE06 supercell at one k-point, with the atoms held where r²SCAN left them after a search in PBEsol, and corrected for its size", "program": "VASP 6.6.1, with our DFT code for the band gap and the permittivities, and pydefect 0.10.1 for the correction", "known_error": "Twenty donors' levels were 0.13 eV from measured ones on average, but the eight deeper than 0.1 eV were 0.3 off and the worst 1.2."}, "notes": ["Only the nearest neighbours are listed, so longer bonds may be left out.", "A shallow level's depth isn't the hybrid's own, since the model takes its mass and permittivity from the study in r²SCAN. In such a compound of Ti, HSE06's gap may be too wide as well as too narrow, and the levels' depths err with it.", "The remaining notes are on the crystal's structure and ground state.", "The gap in r²SCAN is typically 20 to 30% too narrow, by our tests."], "caution": "Some of these results are doubtful; see the notes after them.", "values": {"host_band_gap_eV": 3.92, "stable_charges": [1, 0], "further_charges_may_be_stable": true, "transition_levels": [{"charges": "+1/0", "above_valence_band_eV": 3.92, "below_conduction_band_eV": 0.0, "kind": "shallow donor"}]}, "structure": {"cell": {"a": 5.451, "b": 7.624, "c": 5.362}, "sites": [["Ca", "4c", 0.042, 0.25, 0.4913], ["Ti", "4a", 0, 0, 0], ["O", "4c", 0.481, 0.25, 0.5768], ["O", "8d", 0.21, 0.5403, 0.7094]], "relaxed_in": "r²SCAN", "starting_structure": "a measured one from the Crystallography Open Database"}, "ground_state": {"method": "r²SCAN", "program": "our DFT code", "energy_above_hull_meV_per_atom": 0, "magnetic_order": "none"}, "notes_on_the_results": {"notes": ["By its imaginary polar vibration the perfect crystal would distort at 0 K, and these numbers are for the undistorted form.", "Charges from +1 to −1 were calculated, in a supercell of 80 atoms whose images lie 10.7 Å apart. There, at one mean-value k-point, away from Γ, VASP relaxed nine defect structures with PBEsol, and then, with r²SCAN, the best at each charge that the defect held. A relaxation stops, often at its first step in the second functional, once it is predicted to gain under 4 meV more in the first or 8 meV in the second, and that gain is counted. One that runs out of steps may have up to 50 meV left. The size correction (after Kumagai and Oba) uses a static permittivity taken as over 200. In our DFT code's perturbation theory with r²SCAN a polar vibration is imaginary, at 34i cm⁻¹, so the crystal has no static permittivity of its own, and that vibration is taken as real and very soft. Of two sites it is on the one that is lowest at a charge of +1, by 0.02 eV in PBEsol. Its other charges were started only there, and on another site its levels may differ.", "VASP then ran HSE06 on two of the defect's structures and on the perfect cell, with the atoms held. Those are the states that were stable in r²SCAN or might become so, and the hybrid hasn't tested any other charge. The valence-band top is the perfect cell's highest level, moved by r²SCAN's step from its k-point to the true top, and the gap of 3.9 eV is HSE06's by our DFT code.", "As the Fermi level rises through the gap, the defect's charge goes from +1 to 0. (+1/0) is shallow: no deeper state of its electron was found, and a hydrogen-like model with a calculated band mass of 0.87 free-electron masses binds it by under 0.01 eV. No negative state was found to be stable in the gap.", "Counting from the valence-band top, the study from r²SCAN's energies, in the same gap, has (+1/0) shallow, under 0.01 eV from the conduction-band bottom by a hydrogen-like model.", "At a charge of +1, it has 2 Ti at 2.13 Å and 2 Ca at 2.33 to 2.46 Å, where O had 2 Ti at 1.95 Å and 2 Ca at 2.34 to 2.44 Å.", "In HSE06 some of the charge is in a band at a charge of 0, so that state is left out.", "At a charge of −1 the extra electrons spread widely from each of the search's usual starting structures that settled in PBEsol, whose conduction band lies too low. So four distorted starting structures were relaxed again at a k-point where that band lies 0.23 eV higher. None gave a settled structure with those electrons localised in the gap. A DX centre isn't ruled out.", "These further numbers aren't settled. A state at a charge of 0 isn't counted, since some of the charge is in a band. If it is counted, then by HSE06's own states, at +1 and 0, (+1/0) lies 0.08 eV inside the conduction band. The energy of so spread an electron depends on the cell. At its one k-point, the perfect crystal's lowest empty level lies 0.22 eV above the conduction-band bottom, and the electron gains up to 0.15 eV by exchange with itself."]}, "run_times": {"this_property": ["Our DFT code, r²SCAN single point (20 atoms, 36 k-points): 8 s on 4 vCPUs (AMD EPYC).", "Our DFT code, HSE06 single point with band energies (20 atoms, 54 k-points, bands at 3 k-points): 67 s on 16 vCPUs (AMD EPYC).", "Our DFT code, r²SCAN single point with band energies (20 atoms, 96 k-points, bands at 4 k-points): 17 s on 4 vCPUs (AMD EPYC).", "Our DFT code, r²SCAN DFPT Γ-point phonons, permittivity and Born charges with their ground state (20 atoms, 72 k-points, further k-points of its own for the field's response): 75 s on 16 vCPUs (AMD EPYC).", "Our DFT code, r²SCAN DFPT Γ-point phonons with their ground state (20 atoms, 280 k-points): 2.1 min on 16 vCPUs (AMD EPYC).", "pydefect, finite-size charge corrections, 10 runs: 2 to 3 s each on 4 vCPUs, summing to 25 s.", "Its runs, timed or not, include those on the perfect crystal, and the semilocal search for the defect's structures."]}}